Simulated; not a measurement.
{"formula": "Ca3Au8Si3", "space_group": "C2/m", "property": "orbital make-up of the electronic states", "method": {"name": "r²SCAN, with Löwdin's projections of the states", "program": "our DFT code", "known_error": "In our tests on 61 crystals, our DFT code and VASP agreed within 0.05 eV on a centre and 1 point on a share nine times in ten, but another choice of orbitals often changes a share by 10 to 60% of itself, and typically moves a centre by 0.1 eV, or by 0.3 for an early metal's d and 0.7 for a metal's p."}, "notes": ["Our DFT code projects the states on free atoms' orbitals, made orthogonal by Löwdin's method, and our own script averages over energy, so counts and shares are approximate.", "A shell's centre is the mean energy of the middle 80% of its filled states, over all its element's atoms, and its marks are the means around their 10% and 90% points. Its count includes its share of the bonds, so a formally empty shell has one too.", "Energies are from the Fermi level, and states are counted down to −12 eV, or −17 for Si 3p. A shell may have gaps between its marks, so its centre is a mean and needn't be a level. Weight in a distant band can pull a mark far out, and the centre too.", "Densities of states are of both spins, and are converged to about 5%, except beside narrow peaks and in dips. Those at the Fermi level are averaged over about 0.1 eV, so beside a steep edge they take in its tail.", "The rest of the states lies in shells that aren't named, such as most elements' outer s, or in no orbital, as between the atoms. Most metals' empty p shells aren't projected on, so their neighbours' counts and shares take in part of that weight.", "The empty d shell of Ca is projected on for the shares, and not for the counts.", "The d shell of Ca is wide enough to take in part of the neighbours' states, so its weight at the Fermi level can be too high.", "These states are calculated without spin–orbit coupling, which would split Au 5d."], "values": {"filled_shells": {"Au 5d": {"electrons_per_atom": 9.7, "centre_eV": -5.04, "lower_mark_eV": -6.5, "upper_mark_eV": -3.4}, "Si 3p": {"electrons_per_atom": 3.3, "centre_eV": -3.92, "lower_mark_eV": -7.2, "upper_mark_eV": -0.5}}, "states_at_the_fermi_level_per_eV_per_atom": 0.35, "mean_states_per_eV_per_atom_in_ranges_from_the_fermi_level": {"−1.5 to 0 eV": 0.35, "−0.3 to 0 eV": 0.36, "0 to 0.3 eV": 0.34, "0 to 1.5 eV": 0.31}, "shares_at_the_fermi_level_percent": {"Si 3p": 32, "Ca 3d": 20, "Au 5d": 16, "the rest": 32}, "states_at_the_fermi_level_per_eV_per_atom_of_its_element": {"Ca 3d": 0.33, "Au 5d": 0.1, "Si 3p": 0.53}}, "structure": {"cell": {"a": 16.063, "b": 4.515, "c": 8.829, "beta": 121.73}, "sites": [["Ca", "2a", 0, 0, 0], ["Ca", "4i", 0.2881, 0, 0.2669], ["Au", "4i", 0.1229, 0, 0.827], ["Au", "4i", 0.1477, 0, 0.4326], ["Au", "4i", 0.3519, 0, 0.9663], ["Au", "4i", 0.486, 0, 0.6547], ["Si", "2c", 0, 0, 0.5], ["Si", "4i", 0.3348, 0, 0.6793]], "relaxed_in": "r²SCAN", "starting_structure": "a calculated one from the Alexandria database"}, "ground_state": {"method": "r²SCAN", "program": "our DFT code", "energy_above_hull_meV_per_atom": 44, "magnetic_order": "none"}, "notes_on_the_results": {"notes": ["Within 1.5 eV of the Fermi level the density of states, per eV and atom and averaged over about 0.1 eV, is highest (0.41) at −0.40 eV. Within 1.5 eV of the Fermi level it is lowest (0.26) at +0.55 eV."]}, "run_times": {"this_property": ["Our DFT code, r²SCAN single point with density of states, 2 runs (14 atoms, 9×9×9 k-mesh, 16×16×16 k-mesh for the density of states): 4.6 to 4.9 min each on 16 vCPUs (AMD EPYC).", "Of these, the runs added for the analysis of the shells (methods run: r²SCAN) used 73 vCPU-minutes.", "Of these, the runs added for the analysis of the Fermi level (methods run: r²SCAN) used 79 vCPU-minutes.", "A calculation may also rest on runs that weren't added for it."]}}